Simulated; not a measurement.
{"formula": "Ag8Sn3", "space_group": "C2/m", "property": "Bader charges", "method": {"name": "r²SCAN, with Bader's analysis of the density", "program": "our DFT code", "known_error": "In our tests on over 100 crystals, our DFT code's and VASP's mean charges of an element differed by 0.01 e in the median, and by about 0.3 e at most, in perchlorates, where our DFT code's match a calculation with all the electrons."}, "notes": ["A Bader charge is not an oxidation state: in a salt it's usually smaller, and in an alloy it also counts how the atoms share the space.", "Our own script averages the atoms' charges, and gives any maximum of the density on a bond between two like atoms of a non-metal or metalloid to those atoms.", "Electrons between the atoms, as in an electride, count as an atom's unless the density has a maximum there.", "The values leave out spin–orbit coupling.", "The remaining notes are on the crystal's structure and ground state.", "r²SCAN puts grey tin, the reference for Sn, about 0.1 eV per atom too far below white tin, the metal (against the real difference in Mehl et al., arXiv:2010.07168). So a metal's formation energy can be about 0.1 eV too high for each Sn atom, as our fit to measured intermetallics also finds, with a wide scatter. That changes its energy above the hull only where elemental Sn is a competing phase."], "structure": {"cell": {"a": 9.368, "b": 4.238, "c": 10.916, "beta": 103.84}, "sites": [["Ag", "4i", 0.1775, 0, 0.2707], ["Ag", "4i", 0.2755, 0, 0.9112], ["Ag", "4i", 0.3637, 0, 0.5475], ["Ag", "4i", 0.4531, 0, 0.1809], ["Sn", "2a", 0, 0, 0], ["Sn", "4i", 0.0988, 0, 0.6433]], "relaxed_in": "r²SCAN", "starting_structure": "a calculated one from the Alexandria database"}, "values": {"mean_charges_e": {"Ag": -0.09, "Sn": 0.23}, "mean_basin_volumes_Å3": {"Ag": 18.4, "Sn": 21.1}}, "ground_state": {"method": "r²SCAN", "program": "our DFT code", "energy_above_hull_meV_per_atom": 54, "magnetic_order": "none"}, "run_times": {"this_property": ["Our DFT code, r²SCAN single point with Bader charges (11 atoms, 480 k-points): 23 s on 16 vCPUs (AMD EPYC)."]}}